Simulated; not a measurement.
{"formula": "Li5Cr3(PO4)4", "space_group": "P1", "property": "magnetic ground state among collinear orders", "method": {"name": "r²SCAN+U (U = 1 eV on Cr)", "program": "dft", "known_error": "On oxides and halides with a U in our tests, it told rightly whether a magnet has a net moment or is an antiferromagnet in 158 of 184, missed measured ordered moments by 0.3 μB on average, and gave an order to 10 of 11 that really have none. Its competing phases and elements may have used any of our builds. Put on one zero, their energies agreed within 0.13 meV per atom in nine of ten, but about one magnetic run in fifty ended in another state."}, "notes": ["The moments are spins alone, and a site's is that within a sphere whose radius is about 0.4 of its atom's shortest bond.", "A label such as Cr1 counts that element's sites, in the structure's order.", "In our tests on oxides, the gap in r²SCAN with a U missed measured ones by 0.5 eV on average, and was about as often too wide as too narrow."], "caution": "Some of these results are doubtful; see the notes after them.", "values": {"magnetic_order": "ferrimagnetic", "kind_of_order_is_decided_in_this_method": false, "net_moment_μB_per_formula_unit": 3.0, "magnetisation_T": 0.12, "site_moments_μB": {"Cr1": -3.1, "Cr2": 2.41, "Cr3": 3.06}, "list_of_orders": [{"order": "spins opposed in all of the Cr1–Cr2 pairs at 3.16 Å, all of the Cr1–Cr3 pairs at 3.63 Å, all of the Cr2–Cr3 pairs at 4.76 Å and none of the Cr1–Cr2 pairs at 5.66 Å", "energy_meV_per_magnetic_atom": -13.1}, {"order": "spins opposed in all of the Cr1–Cr2 pairs at 3.16 Å, all of the Cr1–Cr3 pairs at 3.63 Å, all of the Cr2–Cr3 pairs at 4.76 Å and all of the Cr1–Cr2 pairs at 5.66 Å", "energy_meV_per_magnetic_atom": -13.1}, {"order": "spins opposed in all of the Cr1–Cr2 pairs at 3.16 Å, all of the Cr1–Cr3 pairs at 3.63 Å, none of the Cr2–Cr3 pairs at 4.76 Å and none of the Cr1–Cr2 pairs at 5.66 Å", "energy_meV_per_magnetic_atom": -12.7}, {"order": "the ground state's order (spins opposed in all of the Cr1–Cr2 pairs at 3.16 Å, all of the Cr1–Cr3 pairs at 3.63 Å, none of the Cr2–Cr3 pairs at 4.76 Å and all of the Cr1–Cr2 pairs at 5.66 Å)", "energy_meV_per_magnetic_atom": -12.6}, {"order": "parallel spins", "energy_meV_per_magnetic_atom": 0}]}, "structure": {"cell": {"a": 4.935, "b": 7.879, "c": 8.447, "alpha": 109.58, "beta": 90.65, "gamma": 104.93}, "sites": [["Li", "1a", 0, 0, 0], ["Li", "1a", 0.0415, 0.1175, 0.3927], ["Li", "1a", 0.4396, 0.8669, 0.3981], ["Li", "1a", 0.6066, 0.0656, 0.8019], ["Li", "1a", 0.6643, 0.1969, 0.2053], ["Cr", "1a", 0.2495, 0.3512, 0.83], ["Cr", "1a", 0.3338, 0.6049, 0.6047], ["Cr", "1a", 0.8352, 0.6079, 0.1163], ["P", "1a", 0.2458, 0.4066, 0.2064], ["P", "1a", 0.42, 0.7975, 0.0151], ["P", "1a", 0.7053, 0.3074, 0.5669], ["P", "1a", 0.9652, 0.8974, 0.6334], ["O", "1a", 0.0363, 0.3717, 0.5978], ["O", "1a", 0.0377, 0.0822, 0.7938], ["O", "1a", 0.0816, 0.9312, 0.4783], ["O", "1a", 0.0819, 0.7608, 0.6859], ["O", "1a", 0.0905, 0.437, 0.0592], ["O", "1a", 0.088, 0.2154, 0.2126], ["O", "1a", 0.1191, 0.8049, 0.0554], ["O", "1a", 0.2349, 0.5698, 0.3664], ["O", "1a", 0.4193, 0.6283, 0.8504], ["O", "1a", 0.5468, 0.4019, 0.1628], ["O", "1a", 0.5713, 0.7694, 0.1605], ["O", "1a", 0.5781, 0.9805, 0.9923], ["O", "1a", 0.5923, 0.4539, 0.5305], ["O", "1a", 0.5905, 0.269, 0.7242], ["O", "1a", 0.6347, 0.1283, 0.4104], ["O", "1a", 0.6351, 0.8368, 0.6105]], "relaxed_in": "r²SCAN+U (U = 1 eV on Cr)", "starting_structure": "a calculated one from the Materials Project"}, "ground_state": {"method": "r²SCAN+U", "program": "dft", "energy_above_hull_meV_per_atom": 13}, "notes_on_the_results": {"notes": ["By their coarse meshes of k-points, the list's energies can be several meV off.", "The magnetic order is undecided, since the lowest states are too close to rank with confidence. One of them has opposed spins and no net moment, and the values are for another. Spins are opposed in all of the Cr1–Cr2 pairs at 3.15 Å and in all of the Cr1–Cr3 pairs at 3.44 Å.", "No state is clearly lower than this one, of those found from 32 collinear starts. The list's distances and energies, per Cr, are from rougher runs with fewer k-points, on the structure relaxed from parallel spins. With the two compared states relaxed and with the full k-points, this state lies 13.8 meV per Cr below parallel spins. The list leaves out further states, from −10.8 up.", "The electrons with a U may settle in several states, and this is the lowest that a search found in this cell."]}}